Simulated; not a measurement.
{"formula": "CuTe", "space_group": "Pmmn", "property": "orbital make-up of the electronic states", "method": {"name": "r²SCAN+rVV10, with Löwdin's projections of the states", "program": "our DFT code", "known_error": "In our tests on 61 crystals, our DFT code and VASP agreed within 0.05 eV on a centre and 1 point on a share nine times in ten, but another choice of orbitals often changes a share by 10 to 60% of itself, and typically moves a centre by 0.1 eV, or by 0.3 for an early metal's d and 0.7 for a metal's p."}, "notes": ["Our DFT code projects the states on free atoms' orbitals, made orthogonal by Löwdin's method, and our own script averages over energy, so counts and shares are approximate.", "A shell's centre is the mean energy of the middle 80% of its filled states, over all its element's atoms, and its marks are the means around their 10% and 90% points. Its count includes its share of the bonds, so a formally empty shell has one too.", "Energies are from the Fermi level, and states are counted down to −12 eV, or −17 for Te 5s and Te 5p. A shell may have gaps between its marks, so its centre is a mean and needn't be a level. Weight in a distant band can pull a mark far out, and the centre too.", "Densities of states are of both spins, and are converged to about 5%, except beside narrow peaks and in dips. Those at the Fermi level are averaged over about 0.1 eV, so beside a steep edge they take in its tail.", "The rest of the states lies in shells that aren't named, such as most elements' outer s, or in no orbital, as between the atoms. Most metals' empty p shells aren't projected on, so their neighbours' counts and shares take in part of that weight.", "These states are calculated without spin–orbit coupling, which would split Te 5p."], "structure": {"origin_choice": 2, "cell": {"a": 3.239, "b": 3.969, "c": 7.063}, "sites": [["Cu", "2a", 0.25, 0.25, 0.0349], ["Te", "2b", 0.25, 0.75, 0.2694]], "relaxed_in": "r²SCAN+rVV10", "starting_structure": "a measured one from the Crystallography Open Database"}, "values": {"filled_shells": {"Cu 3d": {"electrons_per_atom": 9.8, "centre_eV": -2.98, "lower_mark_eV": -4.3, "upper_mark_eV": -1.7}, "Te 5s": {"electrons_per_atom": 1.9, "centre_eV": -11.53, "lower_mark_eV": -12.8, "upper_mark_eV": -6.2}, "Te 5p": {"electrons_per_atom": 4.4, "centre_eV": -3.29, "lower_mark_eV": -5.8, "upper_mark_eV": -0.7}}, "states_at_the_fermi_level_per_eV_per_atom": 0.35, "mean_states_per_eV_per_atom_in_ranges_from_the_fermi_level": {"−1.5 to 0 eV": 0.67, "−0.3 to 0 eV": 0.39, "0 to 0.3 eV": 0.33, "0 to 1.5 eV": 0.22}, "shares_at_the_fermi_level_percent": {"Te 5p": 70, "Cu 3d": 23, "Te 5s": 2, "the rest": 4}, "states_at_the_fermi_level_per_eV_per_atom_of_its_element": {"Cu 3d": 0.17, "Te 5s": 0.015, "Te 5p": 0.5}}, "ground_state": {"method": "r²SCAN+rVV10", "program": "our DFT code", "energy_above_hull_meV_per_atom": 0, "magnetic_order": "none"}, "notes_on_the_results": {"notes": ["Within 1.5 eV of the Fermi level the density of states, per eV and atom and averaged over about 0.1 eV, is highest (1.09) at −1.45 eV. Within 1.5 eV of the Fermi level it is lowest (0.12) at +1.00 eV."]}, "run_times": {"this_property": ["Our DFT code, r²SCAN+rVV10 single point with density of states (4 atoms, 495 k-points, 3,400-point k-mesh for the density of states): 10 s on 16 vCPUs (AMD EPYC)."]}}